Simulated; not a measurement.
{"formula": "HfOS", "space_group": "P2_13", "property": "infrared spectrum", "method": {"name": "r²SCAN, from the harmonic vibrations at Γ and the Born charges", "program": "dft", "known_error": "In our tests of r²SCAN on 200 measured infrared and Raman lines of 41 crystals, half of the frequencies were within 1.6% and nine in ten within 7%, soft ones worst, but no intensity was compared with a measurement."}, "notes": ["By symmetry, the optical modes are 3A + 3E, seen in Raman spectra alone; and 8T, seen in both Raman and infrared spectra.", "Only a few kinds of bond are examined in naming a mode's motion, so it may also stretch others.", "The lines are at their harmonic, transverse frequencies. Stability away from Γ wasn't calculated. Intensities are areas, averaged over directions and for a mole of the formula as it's written. A relative one has the largest as 100, and is null where symmetry forbids the line. Only the main shares of the kinetic energy are given.", "The values leave out spin–orbit coupling.", "The remaining notes are on the crystal's structure and ground state.", "The gap in r²SCAN is typically 20 to 30% too narrow, by our tests.", "With spin–orbit coupling a gap in r²SCAN is usually too narrow, so it needn't be nearer the real one than the gap without."], "caution": "The crystal's structure or ground state is in some doubt; see the notes after the results.", "structure": {"cell": {"a": 5.681}, "sites": [["Hf", "4a", 0.32, 0.32, 0.32], ["O", "4a", 0.9048, 0.9048, 0.9048], ["S", "4a", 0.5812, 0.5812, 0.5812]], "relaxed_in": "r²SCAN", "starting_structure": "a calculated one from the Materials Project"}, "values": {"infrared_active_lines": 8, "strongest_line_cm-1": 525, "its_intensity_km_per_mol": 1346, "total_intensity_km_per_mol": 2639, "highest_polar_longitudinal_frequency_cm-1": 633, "lines": [{"frequency_cm-1": 108, "symmetry": "E", "relative_intensity": null, "raman_active": true, "kinetic_energy": "Hf 96%"}, {"frequency_cm-1": 123, "symmetry": "A", "relative_intensity": null, "raman_active": true, "kinetic_energy": "Hf 96%"}, {"frequency_cm-1": 133, "symmetry": "T", "relative_intensity": 1, "raman_active": true, "kinetic_energy": "Hf 97%"}, {"frequency_cm-1": 196, "symmetry": "T", "relative_intensity": 1, "raman_active": true, "kinetic_energy": "Hf 78%"}, {"frequency_cm-1": 237, "symmetry": "T", "relative_intensity": 29, "raman_active": true, "kinetic_energy": "S 45%, O 32%, Hf 24%"}, {"frequency_cm-1": 250, "symmetry": "T", "relative_intensity": 35, "raman_active": true, "kinetic_energy": "S 84%"}, {"frequency_cm-1": 256, "symmetry": "A", "relative_intensity": null, "raman_active": true, "kinetic_energy": "O 51%, S 46%"}, {"frequency_cm-1": 259, "symmetry": "E", "relative_intensity": null, "raman_active": true, "kinetic_energy": "S 96%"}, {"frequency_cm-1": 280, "symmetry": "T", "relative_intensity": 18, "raman_active": true, "kinetic_energy": "S 88%"}, {"frequency_cm-1": 319, "symmetry": "A", "relative_intensity": null, "raman_active": true, "kinetic_energy": "S 51%, O 49%"}, {"frequency_cm-1": 366, "symmetry": "T", "relative_intensity": 0, "raman_active": true, "kinetic_energy": "O 50%, S 48%"}, {"frequency_cm-1": 515, "symmetry": "E", "relative_intensity": null, "raman_active": true, "kinetic_energy": "O 93%", "motion": "stretches Hf–O"}, {"frequency_cm-1": 525, "symmetry": "T", "relative_intensity": 100, "raman_active": true, "kinetic_energy": "O 93%", "motion": "stretches Hf–O"}, {"frequency_cm-1": 597, "symmetry": "T", "relative_intensity": 12, "raman_active": true, "kinetic_energy": "O 92%", "motion": "stretches Hf–O"}]}, "ground_state": {"method": "r²SCAN", "program": "dft", "energy_above_hull_meV_per_atom": 0, "magnetic_order": "none"}, "notes_on_the_results": {"notes": ["The Born charges, as means over directions and each element's atoms, are 5.08 for Hf, −2.99 for O and −2.09 for S. A line's dipole needn't follow from the mean Born charges, since their principal values run from −3.68 to −1.61 for O. A flat surface's strongest phonon polariton, at which the permittivity is −1, lies at 623 cm⁻¹.", "The remaining notes are on the crystal's structure and ground state.", "Learned potentials relaxed some other structures of this formula and put them higher, and DFT didn't calculate them, so one may still be lower."]}, "run_times": {"this_property": ["r²SCAN DFPT Γ-point phonons, permittivity and Born charges with their ground state (12 atoms, 54 k-points, further k-points of its own for the field's response): 19 s on 16 vCPUs (AMD EPYC)."]}}